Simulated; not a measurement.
{"formula": "LaCuZn", "space_group": "P-6m2", "property": "electric field gradients and quadrupole couplings", "method": {"name": "r²SCAN", "program": "dft", "known_error": "In our tests on 74 crystals, 83 quadrupole couplings of various elements lay typically 10% from the measured ones, and within 25% four times in five, though small ones can be far off."}, "notes": ["The gradients are for atoms at rest. Vzz is the tensor's principal value of largest size. A coupling is the size of eQVzz/h, for the isotope's tabulated quadrupole moment Q (Stone, IAEA, INDC(NDS)-0833, 2021)."], "caution": "Some of these results are doubtful; see the notes after them.", "values": {"sites": {"La": {"Vzz_1e21_V_per_m2": 2.89, "asymmetry": 0.0, "isotope": "139La", "quadrupole_coupling_size_MHz": 14.4, "highest_NQR_line_MHz": 3.08}, "Cu": {"Vzz_1e21_V_per_m2": 7.83, "asymmetry": 0.0, "Vzz_axis": "along c", "isotope": "63Cu", "quadrupole_coupling_size_MHz": 41.6, "highest_NQR_line_MHz": 20.8}, "Zn": {"Vzz_1e21_V_per_m2": 8.3, "asymmetry": 0.0, "isotope": "67Zn", "quadrupole_coupling_size_MHz": 24.5, "highest_NQR_line_MHz": 7.34}}}, "structure": {"cell": {"a": 4.461, "c": 3.764}, "sites": [["La", "1a", 0, 0, 0], ["Cu", "1d", "1/3", "2/3", 0.5], ["Zn", "1f", "2/3", "1/3", 0.5]], "relaxed_in": "r²SCAN", "starting_structure": "a calculated one from the Alexandria database"}, "ground_state": {"method": "r²SCAN", "program": "dft", "energy_above_hull_meV_per_atom": 20, "magnetic_order": "none"}, "notes_on_the_results": {"notes": ["By Löwdin's projections, Cu's d orbitals hold 9.74 electrons, and dxy + dx²−y² − (dxz + dyz)/2 − dz² is −0.01, with z along the axis of Vzz. These counts move charge from anions to cations, so they compare only between sites with like neighbours, and to about 0.03 electron. A positive imbalance makes Vzz more positive, but uneven p orbitals, which aren't counted, often outweigh it.", "At La and Zn, a coarser mesh of k-points may change the gradient by up to a quarter, or by 0.04 × 10²¹ V/m² where it is small.", "The remaining notes are on the crystal's structure and ground state.", "Another structure of this formula, one from Alexandria in space group Pnma, lies 13 meV per atom below the crystal."]}, "run_times": {"this_property": ["r²SCAN single point with electric field gradients (3 atoms, 18,750 k-points): 43 s on 16 vCPUs (Intel Xeon).", "r²SCAN single point with electric field gradients (3 atoms, 7,128 k-points): 18 s on 4 vCPUs (AMD EPYC).", "r²SCAN single point (3 atoms, 4,050 k-points): 43 s on 4 vCPUs (Intel Xeon).", "Together these used 16 vCPU-minutes."]}}